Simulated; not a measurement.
{"formula": "GdFeCoSi2", "space_group": "I-4m2", "property": "magnetic ground state among collinear orders", "method": {"name": "r²SCAN", "program": "dft", "known_error": "On metals of V to Ni other than oxides and halides in our tests, it told rightly whether a magnet has a net moment or is an antiferromagnet in 82 of 96, made strong magnets' net moments 14% too large on average, and gave moments to 13 of 22 that have no magnetic order. Its competing phases and elements may have used any of our builds. Put on one zero, their energies agreed within 0.13 meV per atom in nine of ten, but about one magnetic run in fifty ended in another state."}, "notes": ["The moments are spins alone, and a site's is that within a sphere whose radius is about 0.4 of its atom's shortest bond.", "The polarisation is averaged over about 0.1 eV.", "Moments that are too large can reverse the polarisation's sign, as they do in iron.", "r²SCAN puts the magnetic metals Cr, Fe and Co too low in energy beside many of their compounds, so one that has been made can seem unstable, most of all where that element is among its competing phases.", "In our tests r²SCAN made most magnetic metals' net moments too large, a few by over half. A weak moment can be several times too large, and even a large one may not be real."], "caution": "Some of these results are doubtful; see the notes after them.", "values": {"magnetic_order": "ferrimagnetic", "kind_of_order_is_decided_in_this_method": true, "net_moment_μB_per_formula_unit": 6.93, "magnetisation_T": 1.08, "site_moments_μB": {"Gd": 7.11, "Fe": -0.98, "Co": 0.63}, "spin_polarisation_at_fermi_level_percent": 1, "list_of_orders": [{"order": "the ground state's order (spins opposed in all of the Co–Fe pairs at 2.79 Å, none of the Fe–Fe pairs at 3.94 Å, all of the Co–Fe pairs at 4.81 Å, none of the Gd–Gd pairs at 3.94 Å and all of the Fe–Gd pairs at 3.11 Å)", "energy_meV_per_magnetic_atom": 0}, {"order": "spins opposed in half of the Fe–Fe pairs at 3.94 Å, half of the Gd–Gd pairs at 3.94 Å and 3/4 of the Fe–Gd pairs at 3.11 Å (0.1 μB on Co)", "energy_meV_per_magnetic_atom": 6.4}, {"order": "spins opposed in all of the Co–Fe pairs at 2.79 Å, none of the Fe–Fe pairs at 3.94 Å, none of the Co–Fe pairs at 4.81 Å, none of the Gd–Gd pairs at 3.94 Å and half of the Fe–Gd pairs at 3.11 Å", "energy_meV_per_magnetic_atom": 9.3}, {"order": "Co opposed to Gd and Fe (spins opposed in all of the Co–Fe pairs at 2.79 Å, none of the Fe–Fe pairs at 3.94 Å, all of the Co–Fe pairs at 4.81 Å, none of the Gd–Gd pairs at 3.94 Å and none of the Fe–Gd pairs at 3.11 Å) (0.6 μB on Fe and 0.5 μB on Co)", "energy_meV_per_magnetic_atom": 12.3}]}, "structure": {"cell": {"a": 3.942, "c": 9.62}, "sites": [["Gd", "2a", 0, 0, 0], ["Fe", "2c", 0, 0.5, 0.25], ["Co", "2d", 0, 0.5, 0.75], ["Si", "4e", 0, 0, 0.3661]], "relaxed_in": "r²SCAN", "starting_structure": "a calculated one from the Open Quantum Materials Database"}, "ground_state": {"method": "r²SCAN", "program": "dft", "energy_above_hull_meV_per_atom": 20}, "notes_on_the_results": {"notes": ["By their coarse meshes of k-points, the list's energies can be several meV off.", "Fe and Co spins are opposed in all of the Co–Fe pairs at 2.79 Å and in none of the Co–Co pairs at 3.94 Å.", "This is the lowest state found from 16 collinear starts. The list's distances and energies, per Gd or Fe or Co atom, are from rougher runs with fewer k-points, on the structure relaxed from parallel spins. With the two compared states relaxed and with the full k-points, this state lies 70 meV per Gd or Fe or Co atom below parallel spins. The list leaves out further states, from +10.8 up."]}}